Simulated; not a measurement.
{"layers_of": "TiCp", "formula": "TiC5H5", "series": "Only the coverage changes.", "abbreviations": {"Cp": "cyclopentadienyl, C5H5"}, "face": "γ-TiAl(110)", "about": "Part of a network of reactions for the thermal atomic layer deposition of TiAl on itself. The slab was cut from the crystal at rev-vdW-DF2's lattice (a = 2.808, c = 4.064 Å), and is 8.4 Å thick, with its lowest 57% of atoms held and Al outermost. Its indices are those of the usual four-atom cell, whose a is √2 times that one. In rev-vdW-DF2 it had the lowest surface energy, by only 1 to 3%, of 8 endings of 5 low-index faces that aren't polar, each in its smallest cell, at chemical potentials midway between those of the film's equilibria with its two neighbouring solids. In rev-vdW-DF2's tests of this slab with Cl, CO and an adatom, a finer k-mesh than the energies' moved an energy of adsorption by up to 0.02 eV (1.3%), a wider cell (where the site was the same) by 0.02 eV (1.4%), and more held layers by 0.09 eV (6.0%), where the percentages are of those energies' mean size. The film is taken to be this form of the crystal, though it may grow in another, or be amorphous. The clean slab has no moment in rev-vdW-DF2, but r²SCAN+rVV10 has a magnetic state that is 5 meV an atom lower, which isn't used.", "method": "Plane-wave PAW DFT in our DFT code. rev-vdW-DF2 made the structures and vibrations, from starts that learned potentials proposed, and r²SCAN+rVV10, optB88-vdW and RPBE are single points on those structures. optB88-vdW is close kin to rev-vdW-DF2, so their agreement shows little. RPBE has no dispersion, so it binds large fragments too weakly, to the slab and to each other. A star marks what is adsorbed. Energies are electronic, with no zero-point energy unless they say so. PET-MAD ran with D3 dispersion. The slab is Al64Ti48, with its lowest 64 atoms held, in a cell of 1.83 nm² by 27.5 Å, with a dipole correction. Its k-mesh is 2×2 shifted for structures and 2×2 shifted for energies, which are extrapolated from a Gaussian smearing of 0.2 eV. Each energy had a search for lower electronic states. rev-vdW-DF2's also tested for a magnet, and the other methods have spin only where it found one. Each layer is the lowest that was found with every copy whole and touching the slab, and with no atom of the slab over about 1.8 Å from its site. It has to repeat with the cell, so an order that doesn't fit is missed. Copies may not come within bonding distance, of about 1.25 single bonds, except by metal, Si or B atoms, or as bare P. Nothing here tests a layer against breaking up, or against a compound of the film. The cell holds only a few copies, and some counts can't pack evenly in it. So where the binding jumps, and by how much, depends on the cell as well as on the ligand. ", "known_errors": ["Against 9 binding energies of H, O and small molecules on Ru, Rh and Ir, derived from measurements, the mean absolute error was 0.33 eV (29% of the mean size) in rev-vdW-DF2, 0.49 (43%) in r²SCAN+rVV10, 0.33 (29%) in optB88-vdW and 0.29 (25%) in RPBE. In rev-vdW-DF2, all of them were too strong. RPBE's error is mostly that of NH₃ and two alkanes, which it binds too weakly or not at all. In rev-vdW-DF2, 7 differences between them of over 0.2 eV (0.61 on average) were 25% off, and 100% had the right sign. So rev-vdW-DF2 missed our pass mark (0.2 eV and 25%, with differences under 50% off and 85% right in sign). Trends between faces are barely tested. No measured case had a halogen, a precursor or a large ligand, or was on Mo or a compound.", "Against the 7 densest layers seen in vacuum on Ru and Rh, the mean absolute error was 0.10 of a layer (17% of the mean size) in rev-vdW-DF2, 0.14 (23%) in r²SCAN+rVV10, 0.10 (17%) in optB88-vdW and 0.08 (14%) in RPBE. Ours end where one more molecule binds by under 30 kT, partly at assumed temperatures, and Cl's and Br's were 56% and 31% too dense in rev-vdW-DF2, though slow sticking may limit the measured ones. Against 2 measured falls of binding with coverage on Ru, the mean absolute error was 0.18 eV (41% of the mean size) in rev-vdW-DF2, 0.15 (34%) in r²SCAN+rVV10, 0.18 (40%) in optB88-vdW and 0.07 (16%) in RPBE. So rev-vdW-DF2 met our pass mark (20% in the layers, and 0.2 eV and 50% in the falls). No measured case was of a large ligand, or on Mo or a compound.", "For 42 random fragments and faces, a search twice as long from another seed differed by 0.010 eV a copy on average over 216 counts (4% of their mean change with coverage), and 0.24 at worst, where no atom of the slab had moved by over 0.8 Å. Where one had, it was 0.037 eV a copy on average over 69 counts (11% of their mean change with coverage), and 0.23 at worst.", "In 54 random cases with no spin in the narrower cells, VASP's r²SCAN+rVV10 gave the changes in a copy's mean energy with coverage within 0.011 eV of this program's on average (2.4% of their mean size), and 0.05 eV at worst."], "search": "At each count the learned potential PET-MAD began 80 to 128 relaxations, of ordered and random arrangements and of changes to the lowest. Another learned potential also ranked the lowest, with short anneals. DFT relaxed up to 5 of each count, and a lower one may exist.", "reaction": "Ti(solid) + 5 CH4(g) → Ti(Cp)* + 7.5 H2(g)", "how_to_read": "A further copy's energy is the mean for those added since the row before. Structures have z from the clean slab's highest atom, and leave out H. Distances between copies leave out H.", "clean_face_in_rev-vdW-DF2": {"sides_Å": [[13.86, 0.0], [-4.34, 13.17]], "repeats_of_its_smallest_cell": 16, "work_function_eV": 4.27, "highest_atoms_Å": "Ti -0.87 13.17 -1.32; Ti -0.98 8.23 -1.32; Ti 1.40 11.52 -1.32; Ti 1.30 6.58 -1.32; Ti 3.68 9.88 -1.32; Ti 6.06 13.17 -1.32; Ti 1.19 1.65 -1.32; Ti 3.57 4.94 -1.32; Ti 5.95 8.23 -1.32; Ti 8.34 11.52 -1.32; Ti 5.85 3.29 -1.32; Ti 8.23 6.58 -1.32; Ti -3.25 9.88 -1.32; Ti 8.12 1.65 -1.32; Ti 10.50 4.94 -1.32; Ti -1.08 3.29 -1.32; Al -0.92 10.70 0.00; Al -1.03 5.76 0.00; Al 1.35 9.05 0.00; Al 1.24 4.12 0.00; Al 3.63 7.41 0.00; Al 6.01 10.70 0.00; Al -3.20 12.35 0.00; Al 3.52 2.47 0.00; Al 5.90 5.76 0.00; Al 8.28 9.05 0.00; Al 5.80 0.82 0.00; Al 8.18 4.12 0.00; Al 10.56 7.41 0.00; Al 3.73 12.35 0.00; Al 10.45 2.47 0.00; Al 12.73 0.82 0.00"}, "layers": [{"copies": 1, "per_nm²": 0.5, "each_further_copy_eV": {"rev-vdW-DF2": 3.79, "r²SCAN+rVV10": 4.37, "optB88-vdW": 3.74, "RPBE": 4.83, "range": "1.09 eV, 26% of their mean size (0.63 eV without RPBE)", "signs": "agree"}, "in_rev-vdW-DF2": {"copies_by_their_bonds": {"Ti to 4 Al and 1 Ti": 1}, "bonds_to_the_slab_Å": {"Ti–Al": "2.78 to 2.79", "Ti–Ti": "2.63"}, "mean_bader_charge_e": 0.47, "work_function_eV": 4.14, "moment_of_the_cell_μB": 0.82, "largest_move_of_a_slab_atom_Å": 0.11, "structure_Å": "Ti -0.88 13.17 1.21; C 0.27 12.94 3.25; C -0.32 14.23 3.27; C -1.73 14.07 3.24; C -2.02 12.68 3.20; C -0.78 11.97 3.21"}}, {"copies": 2, "per_nm²": 1.1, "each_further_copy_eV": {"rev-vdW-DF2": 3.76, "r²SCAN+rVV10": 4.34, "optB88-vdW": 3.69, "RPBE": 4.88, "range": "1.19 eV, 29% of their mean size (0.65 eV without RPBE)", "signs": "agree"}, "mean_of_all_copies_eV": {"rev-vdW-DF2": 3.77, "r²SCAN+rVV10": 4.36, "optB88-vdW": 3.71, "RPBE": 4.86}, "in_rev-vdW-DF2": {"copies_by_their_bonds": {"Ti to 4 Al and 1 Ti": 2}, "bonds_to_the_slab_Å": {"Ti–Al": "2.78 to 2.79", "Ti–Ti": "2.64"}, "to_the_nearest_other_copy_Å": "4.74", "mean_bader_charge_e": 0.45, "work_function_eV": 4.08, "moment_of_the_cell_μB": 1.42, "largest_move_of_a_slab_atom_Å": 0.11, "structure_Å": "Ti 10.62 9.87 1.21; C 11.51 9.04 3.25; C 10.12 8.76 3.25; C 9.42 10.00 3.22; C 10.38 11.05 3.21; C 11.68 10.45 3.23; Ti 3.69 9.87 1.21; C 4.66 10.63 3.24; C 4.74 9.21 3.24; C 3.43 8.68 3.23; C 2.51 9.78 3.22; C 3.28 10.98 3.23"}}, {"copies": 3, "per_nm²": 1.6, "each_further_copy_eV": {"rev-vdW-DF2": 3.71, "r²SCAN+rVV10": 4.27, "optB88-vdW": 3.67, "RPBE": 5.15, "range": "1.48 eV, 35% of their mean size (0.60 eV without RPBE)", "signs": "agree"}, "mean_of_all_copies_eV": {"rev-vdW-DF2": 3.75, "r²SCAN+rVV10": 4.33, "optB88-vdW": 3.7, "RPBE": 4.96}, "in_rev-vdW-DF2": {"copies_by_their_bonds": {"Ti to 4 Al and 1 Ti": 3}, "bonds_to_the_slab_Å": {"Ti–Al": "2.74 to 2.82", "Ti–Ti": "2.63 to 2.66"}, "to_the_nearest_other_copy_Å": "3.41 to 3.98", "mean_bader_charge_e": 0.42, "work_function_eV": 3.98, "moment_of_the_cell_μB": 0.64, "largest_move_of_a_slab_atom_Å": 0.15, "structure_Å": "Ti 10.51 4.88 1.26; C 10.02 3.14 2.83; C 9.13 4.24 3.04; C 9.91 5.36 3.46; C 11.28 4.94 3.50; C 11.34 3.59 3.11; Ti -0.95 8.28 1.25; C 0.39 9.04 3.03; C -0.34 7.90 3.47; C -1.72 8.24 3.50; C -1.86 9.58 3.07; C -0.56 10.08 2.77; Ti 3.56 4.94 1.20; C 3.23 3.69 3.19; C 4.56 4.18 3.24; C 4.51 5.60 3.28; C 3.14 5.99 3.25; C 2.34 4.81 3.19"}}, {"copies": 4, "per_nm²": 2.2, "each_further_copy_eV": {"rev-vdW-DF2": 3.68, "r²SCAN+rVV10": 4.25, "optB88-vdW": 3.61, "RPBE": 5.15, "range": "1.54 eV, 37% of their mean size (0.64 eV without RPBE)", "signs": "agree"}, "mean_of_all_copies_eV": {"rev-vdW-DF2": 3.74, "r²SCAN+rVV10": 4.31, "optB88-vdW": 3.68, "RPBE": 5.0}, "in_rev-vdW-DF2": {"copies_by_their_bonds": {"Ti to 4 Al and 1 Ti": 4}, "bonds_to_the_slab_Å": {"Ti–Al": "2.75 to 2.81", "Ti–Ti": "2.66"}, "to_the_nearest_other_copy_Å": "3.41", "mean_bader_charge_e": 0.4, "work_function_eV": 3.94, "moment_of_the_cell_μB": 0.0, "largest_move_of_a_slab_atom_Å": 0.14, "structure_Å": "Ti 8.09 1.61 1.26; C 8.05 0.04 3.01; C 8.82 1.17 3.42; C 7.94 2.28 3.52; C 6.64 1.85 3.17; C 6.70 0.47 2.85; Ti 8.37 11.55 1.26; C 9.76 12.70 2.85; C 8.41 13.13 3.01; C 7.64 12.00 3.42; C 8.52 10.89 3.52; C 9.82 11.32 3.17; Ti 10.54 4.97 1.26; C 10.58 6.55 3.01; C 9.81 5.42 3.42; C 10.69 4.30 3.52; C 11.99 4.73 3.17; C 11.93 6.12 2.85; Ti 5.92 8.20 1.26; C 5.88 6.62 3.01; C 6.65 7.75 3.42; C 5.77 8.87 3.52; C 4.47 8.44 3.17; C 4.53 7.06 2.85"}}, {"copies": 5, "per_nm²": 2.7, "each_further_copy_eV": {"rev-vdW-DF2": 4.23, "r²SCAN+rVV10": 4.82, "optB88-vdW": 4.14, "RPBE": 5.79, "range": "1.65 eV, 35% of their mean size (0.68 eV without RPBE)", "signs": "agree"}, "mean_of_all_copies_eV": {"rev-vdW-DF2": 3.84, "r²SCAN+rVV10": 4.41, "optB88-vdW": 3.77, "RPBE": 5.16}, "in_rev-vdW-DF2": {"copies_by_their_bonds": {"Ti to 4 Al and 1 Ti": 5}, "bonds_to_the_slab_Å": {"Ti–Al": "2.72 to 2.87", "Ti–Ti": "2.65 to 2.68"}, "to_the_nearest_other_copy_Å": "3.31 to 3.46", "mean_bader_charge_e": 0.38, "work_function_eV": 3.92, "moment_of_the_cell_μB": 0.34, "largest_move_of_a_slab_atom_Å": 0.15, "structure_Å": "Ti 5.89 8.22 1.28; C 6.32 9.90 2.93; C 4.93 9.62 2.99; C 4.76 8.26 3.36; C 6.06 7.69 3.53; C 7.02 8.71 3.27; Ti -3.13 10.07 1.27; C -1.73 11.16 2.88; C -3.03 11.76 2.91; C -3.96 10.77 3.36; C -3.23 9.57 3.60; C -1.86 9.81 3.30; Ti 10.50 4.91 1.29; C 11.47 6.26 3.02; C 12.22 5.05 2.93; C 11.36 3.97 3.27; C 10.09 4.52 3.58; C 10.16 5.92 3.42; Ti 3.51 4.86 1.26; C 2.39 5.08 3.36; C 2.03 3.83 2.80; C 3.23 3.03 2.72; C 4.30 3.81 3.23; C 3.78 5.06 3.63; Ti 8.11 1.56 1.27; C 6.67 1.03 3.08; C 7.39 -0.17 2.82; C 8.77 0.08 3.07; C 8.91 1.42 3.48; C 7.61 2.02 3.49"}}, {"copies": 6, "per_nm²": 3.3, "each_further_copy_eV": {"rev-vdW-DF2": 4.39, "r²SCAN+rVV10": 4.98, "optB88-vdW": 4.36, "RPBE": 6.62, "range": "2.26 eV, 44% of their mean size (0.62 eV without RPBE)", "signs": "agree"}, "mean_of_all_copies_eV": {"rev-vdW-DF2": 3.93, "r²SCAN+rVV10": 4.5, "optB88-vdW": 3.87, "RPBE": 5.4}, "in_rev-vdW-DF2": {"copies_by_their_bonds": {"Ti to 4 Al and 1 Ti": 5, "C to 1 Al; Ti to 4 Al and 1 Ti": 1}, "bonds_to_the_slab_Å": {"C–Al": "2.55", "Ti–Al": "2.71 to 2.98", "Ti–Ti": "2.68 to 2.82"}, "to_the_nearest_other_copy_Å": "2.83 to 3.25", "contacts_of_bonding_length_between_copies": {"Ti–Ti": 2}, "mean_bader_charge_e": 0.32, "work_function_eV": 3.81, "moment_of_the_cell_μB": 2.83, "largest_move_of_a_slab_atom_Å": 0.19, "structure_Å": "Ti 1.23 11.37 1.31; C -0.35 11.96 2.99; C -0.65 10.64 2.50; C 0.44 9.77 2.87; C 1.39 10.56 3.56; C 0.90 11.89 3.63; Ti 5.86 3.27 1.46; C 4.20 4.41 2.69; C 3.87 3.02 2.70; C 4.88 2.33 3.42; C 5.83 3.29 3.86; C 5.41 4.57 3.40; Ti -0.88 3.35 1.28; C -1.45 3.61 3.60; C -0.82 2.34 3.48; C 0.51 2.54 3.06; C 0.72 3.95 2.92; C -0.50 4.61 3.25; Ti 8.31 6.72 1.43; C 8.83 5.62 3.45; C 10.02 5.72 2.70; C 10.36 7.10 2.61; C 9.35 7.85 3.30; C 8.42 6.92 3.82; Ti 8.07 1.48 1.49; C 7.96 0.98 3.84; C 8.55 -0.15 3.21; C 9.77 0.28 2.63; C 9.93 1.66 2.91; C 8.82 2.09 3.67; Ti 5.96 8.30 1.39; C 5.53 10.09 2.87; C 4.28 9.56 2.47; C 4.16 8.25 2.98; C 5.35 7.97 3.71; C 6.20 9.10 3.63"}}, {"copies": 7, "per_nm²": 3.8, "each_further_copy_eV": {"rev-vdW-DF2": 4.53, "r²SCAN+rVV10": 5.1, "optB88-vdW": 4.45, "RPBE": 6.63, "range": "2.18 eV, 42% of their mean size (0.65 eV without RPBE)", "signs": "agree"}, "mean_of_all_copies_eV": {"rev-vdW-DF2": 4.01, "r²SCAN+rVV10": 4.59, "optB88-vdW": 3.95, "RPBE": 5.58}, "in_rev-vdW-DF2": {"copies_by_their_bonds": {"Ti to 4 Al and 1 Ti": 7}, "bonds_to_the_slab_Å": {"Ti–Al": "2.70 to 3.02", "Ti–Ti": "2.69 to 2.84"}, "to_the_nearest_other_copy_Å": "2.83 to 3.24", "contacts_of_bonding_length_between_copies": {"Ti–Ti": 2}, "mean_bader_charge_e": 0.31, "work_function_eV": 3.78, "moment_of_the_cell_μB": 0.93, "largest_move_of_a_slab_atom_Å": 0.19, "structure_Å": "Ti 8.19 6.66 1.43; C 10.11 6.96 2.79; C 9.03 7.51 3.52; C 8.12 6.47 3.81; C 8.63 5.27 3.26; C 9.85 5.57 2.62; Ti 1.29 11.34 1.33; C -0.23 11.89 3.06; C -0.55 10.60 2.54; C 0.54 9.71 2.87; C 1.49 10.47 3.60; C 1.02 11.80 3.70; Ti 8.38 11.59 1.30; C 10.31 11.96 2.53; C 9.38 12.96 2.96; C 8.31 12.29 3.61; C 8.57 10.90 3.57; C 9.80 10.68 2.91; Ti 5.85 3.21 1.41; C 4.15 4.25 2.69; C 3.87 2.84 2.66; C 4.92 2.17 3.35; C 5.84 3.15 3.79; C 5.37 4.42 3.38; Ti 8.10 1.44 1.51; C 8.03 0.92 3.89; C 8.51 -0.22 3.21; C 9.74 0.13 2.58; C 10.02 1.48 2.90; C 8.97 1.97 3.71; Ti -0.87 3.50 1.38; C -1.56 4.09 3.62; C -0.81 2.90 3.76; C 0.52 3.16 3.36; C 0.60 4.53 2.97; C -0.69 5.10 3.12; Ti 5.90 8.33 1.45; C 3.87 8.18 2.70; C 4.87 7.66 3.57; C 5.78 8.70 3.85; C 5.35 9.87 3.19; C 4.18 9.55 2.46"}}, {"copies": 8, "per_nm²": 4.4, "each_further_copy_eV": {"rev-vdW-DF2": 6.55, "r²SCAN+rVV10": 7.2, "optB88-vdW": 6.49, "RPBE": 8.83, "range": "2.34 eV, 32% of their mean size (0.71 eV without RPBE)", "signs": "agree"}, "mean_of_all_copies_eV": {"rev-vdW-DF2": 4.33, "r²SCAN+rVV10": 4.92, "optB88-vdW": 4.27, "RPBE": 5.99}, "in_rev-vdW-DF2": {"copies_by_their_bonds": {"Ti to 4 Al and 1 Ti": 7, "Ti to 1 Al": 1}, "bonds_to_the_slab_Å": {"Ti–Al": "2.72 to 3.15", "Ti–Ti": "2.73 to 2.87"}, "to_the_nearest_other_copy_Å": "2.04 to 3.04", "contacts_of_bonding_length_between_copies": {"Ti–Ti": 5, "C–Ti": 4, "H–Ti": 1}, "mean_bader_charge_e": 0.3, "work_function_eV": 3.64, "moment_of_the_cell_μB": 0.76, "largest_move_of_a_slab_atom_Å": 0.26, "structure_Å": "Ti 3.64 4.89 1.37; C 3.92 3.33 3.17; C 3.09 4.36 3.70; C 3.84 5.56 3.73; C 5.14 5.29 3.22; C 5.18 3.92 2.88; Ti 1.42 11.65 1.41; C 1.92 12.72 3.46; C 1.13 13.62 2.69; C -0.16 13.05 2.54; C -0.16 11.80 3.20; C 1.13 11.59 3.76; Ti 10.66 9.88 1.47; C 10.41 11.50 3.25; C 9.14 11.23 2.67; C 8.81 9.88 2.96; C 9.86 9.33 3.73; C 10.85 10.32 3.89; Ti 3.82 10.09 1.40; C 4.59 10.81 3.57; C 5.73 10.48 2.79; C 5.66 9.09 2.49; C 4.48 8.58 3.06; C 3.82 9.63 3.75; Ti -1.21 3.05 1.50; C -1.07 1.27 3.16; C 0.19 1.40 2.55; C 0.70 2.68 2.85; C -0.25 3.38 3.63; C -1.38 2.52 3.79; Ti -0.81 8.28 1.53; C -0.64 6.54 3.14; C -1.11 7.67 3.85; C -0.09 8.65 3.82; C 1.01 8.11 3.10; C 0.67 6.81 2.68; Ti 10.37 4.75 1.46; C 8.84 5.99 2.61; C 8.50 4.70 3.16; C 9.38 4.45 4.33; C 10.55 5.24 3.95; C 10.12 6.31 3.07; Ti 5.80 16.04 3.28; C 4.08 14.62 2.84; C 5.26 13.83 2.95; C 5.67 13.87 4.31; C 4.75 14.68 5.03; C 3.77 15.13 4.13"}}, {"copies": 9, "per_nm²": 4.9, "each_further_copy_eV": {"rev-vdW-DF2": 8.13, "r²SCAN+rVV10": 8.76, "optB88-vdW": 8.18, "RPBE": 10.2, "range": "2.07 eV, 23% of their mean size (0.63 eV without RPBE)", "signs": "agree"}, "mean_of_all_copies_eV": {"rev-vdW-DF2": 4.75, "r²SCAN+rVV10": 5.34, "optB88-vdW": 4.7, "RPBE": 6.45}, "in_rev-vdW-DF2": {"copies_by_their_bonds": {"Ti to 4 Al and 1 Ti": 3, "C to 1 Al; Ti to 4 Al and 1 Ti": 2, "Ti to 1 Al": 1, "Ti to 3 Al and 1 Ti": 1, "C to 1 Al; Ti to 3 Al and 1 Ti": 1, "C to 1 Al; Ti to 2 Al and 1 Ti": 1}, "bonds_to_the_slab_Å": {"C–Al": "2.22 to 2.39", "Ti–Al": "2.60 to 3.28", "Ti–Ti": "2.74 to 3.13"}, "to_the_nearest_other_copy_Å": "2.28 to 3.01", "contacts_of_bonding_length_between_copies": {"H–Ti": 3, "C–Ti": 8, "Ti–Ti": 6}, "mean_bader_charge_e": 0.12, "work_function_eV": 3.46, "moment_of_the_cell_μB": 2.12, "largest_move_of_a_slab_atom_Å": 0.2, "structure_Å": "Ti -2.91 10.09 1.43; C -2.07 8.18 3.16; C -1.52 8.41 4.44; C -2.55 8.91 5.28; C -3.73 9.02 4.52; C -3.44 8.58 3.19; Ti 12.58 1.10 3.11; C 12.10 -0.93 4.32; C 12.93 -0.15 5.16; C 12.24 1.03 5.50; C 10.96 0.99 4.86; C 10.89 -0.22 4.13; Ti 5.81 8.51 1.31; C 6.34 10.45 2.12; C 5.14 9.99 2.87; C 5.61 8.97 3.77; C 6.94 8.67 3.51; C 7.43 9.55 2.49; Ti 2.91 -0.34 1.67; C 2.04 -1.67 3.39; C 2.69 -0.57 4.02; C 2.06 0.62 3.63; C 0.95 0.30 2.78; C 0.97 -1.15 2.58; Ti 3.07 9.69 1.84; C 1.23 10.27 2.94; C 1.00 9.01 2.24; C 1.75 7.98 2.91; C 2.35 8.57 4.04; C 2.04 9.94 4.07; Ti 10.31 4.86 1.61; C 8.17 4.42 2.22; C 8.87 3.58 3.16; C 9.53 4.40 4.06; C 9.32 5.76 3.71; C 8.47 5.79 2.58; Ti 4.02 4.91 1.51; C 3.20 5.16 3.76; C 4.22 6.11 3.55; C 5.45 5.42 3.40; C 5.18 4.03 3.49; C 3.79 3.87 3.70; Ti -1.16 3.29 1.39; C -1.60 4.78 2.95; C -1.42 3.51 3.68; C -0.06 3.09 3.51; C 0.60 4.07 2.70; C -0.28 5.14 2.46; Ti 1.59 12.20 1.77; C 1.01 13.97 3.14; C 1.61 13.06 4.05; C 2.97 12.90 3.71; C 3.26 13.69 2.57; C 2.05 14.38 2.22"}}], "denser_layers": "With 10 copies DFT's relaxations left no such layer: a copy broke up (4 starts). Beyond 8 in the cell further copies bind over 3.5 eV more weakly than a lone one in rev-vdW-DF2, so those rows are forced packings. A real layer may saturate well before that.", "lower_structures": ["In rev-vdW-DF2, with 9 in the cell, a start in which a copy rose out of contact with the slab ended 0.46 eV a cell lower, so that layer is at best metastable."], "whether_the_methods_agree_on_further_copies": {"margin_eV": 0.05, "on_each_member's_sign": {"agree": 9, "disagree": 0}, "on_each_pair's_order": {"agree": 29, "disagree": 4, "too_close_to_tell": 3}}, "doubts": ["Some of these results are doubtful; see the notes after them."], "notes_on_the_results": {"doubts": ["The layer of 1 has a moment, but r²SCAN+rVV10 would make the whole slab a magnet. So that method ran without spin, and its energy includes rev-vdW-DF2's change with spin, of -0.03 eV.", "The layer of 1 had the program's warning on its electronic state: unconfirmed state.", "The layer of 2 has a moment, but r²SCAN+rVV10 would make the whole slab a magnet. So that method ran without spin, and its energy includes rev-vdW-DF2's change with spin, of -0.06 eV.", "The layer of 2 had the program's warning on its electronic state: unconfirmed state.", "The layer of 3 has a moment, but r²SCAN+rVV10 would make the whole slab a magnet. So that method ran without spin, and its energy includes rev-vdW-DF2's change with spin, of -0.02 eV.", "The layer of 3 had the program's warning on its electronic state: unconfirmed state.", "The layer of 4 has a moment, but r²SCAN+rVV10 would make the whole slab a magnet. So that method ran without spin, and its energy includes rev-vdW-DF2's change with spin, of -0.01 eV.", "The layer of 4 had the program's warning on its electronic state: unconfirmed state.", "The layer of 5 has a moment, but r²SCAN+rVV10 would make the whole slab a magnet. So that method ran without spin, and its energy includes rev-vdW-DF2's change with spin, of -0.02 eV.", "The layer of 6 has a moment, but r²SCAN+rVV10 would make the whole slab a magnet. So that method ran without spin, and its energy includes rev-vdW-DF2's change with spin, of -0.15 eV.", "The layer of 6 had the program's warning on its electronic state: unconfirmed state.", "The layer of 7 has a moment, but r²SCAN+rVV10 would make the whole slab a magnet. So that method ran without spin, and its energy includes rev-vdW-DF2's change with spin, of -0.15 eV.", "The layer of 7 had the program's warning on its electronic state: unconfirmed state.", "The layer of 8 has a moment, but r²SCAN+rVV10 would make the whole slab a magnet. So that method ran without spin, and its energy includes rev-vdW-DF2's change with spin, of -0.17 eV.", "The layer of 8 had the program's warning on its electronic state: changed order.", "The layer of 9 has a moment, but r²SCAN+rVV10 would make the whole slab a magnet. So that method ran without spin, and its energy includes rev-vdW-DF2's change with spin, of -0.11 eV."]}, "run_times": ["a search for a fragment's layers with the learned potential PET-MAD (233 atoms): 9,431 s on 16 vCPUs (AMD EPYC).", "anneals by molecular dynamics, and relaxations with a learned potential, and not DFT, 10 runs (123 to 222 atoms): 82 to 178 s each on one shared H100.", "relaxations with a learned potential, and not DFT, 10 runs (123 to 222 atoms): 2 to 5 s each on one shared H100.", "rev-vdW-DF2 relaxation of a slab in our DFT code, 42 runs (112 to 222 atoms): 58 to 4,080 s each on 16 vCPUs (AMD EPYC, Intel Xeon).", "rev-vdW-DF2 single point on a slab in our DFT code, with a search for lower electronic states, 20 runs (112 to 211 atoms): 32 to 2,033 s each on 16 vCPUs (AMD EPYC, Intel Xeon).", "r²SCAN+rVV10 single point on a slab in our DFT code, with a search for lower electronic states, 10 runs (112 to 211 atoms): 96 to 313 s each on 16 vCPUs (AMD EPYC).", "optB88-vdW single point on a slab in our DFT code, with a search for lower electronic states, 10 runs (112 to 211 atoms): 53 to 1,836 s each on 16 vCPUs (AMD EPYC).", "RPBE single point on a slab in our DFT code, with a search for lower electronic states, 10 runs (112 to 211 atoms): 35 to 2,885 s each on 16 vCPUs (AMD EPYC)."]}